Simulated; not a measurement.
{"formula": "Cu3Ru4O12", "space_group": "Im-3", "property": "electric field gradients and quadrupole couplings", "method": {"name": "r²SCAN+U (U = 3 eV on Cu)", "program": "dft", "known_error": "In our tests on 74 crystals, none a known magnet or with a U, 83 quadrupole couplings lay typically 10% from the measured ones, but small ones can be far off, and in four salts with nearly degenerate d orbitals Fe's Mössbauer splittings were mostly 1.6 to 3 times too large."}, "notes": ["The gradients are for atoms at rest. Vzz is the tensor's principal value of largest size. A coupling is the size of eQVzz/h, for the isotope's tabulated quadrupole moment Q (Stone, IAEA, INDC(NDS)-0833, 2021).", "The gradients are those of the magnetic state, whose order, uneven filling of the orbitals or slight distortion can give a site a gradient or an asymmetry that the structure's symmetry forbids. Where it makes a site's atoms differ, the largest is given. An NQR line leaves out the hyperfine field of that order, which would split it.", "The remaining notes are on the crystal's structure and ground state.", "r²SCAN+U can choose the wrong magnetic order, or give one to a crystal that really has none."], "caution": "Some of these results are doubtful; see the notes after them.", "structure": {"cell": {"a": 7.357}, "sites": [["Cu", "6b", 0, 0.5, 0.5], ["Ru", "8c", 0.25, 0.25, 0.25], ["O", "24g", 0, 0.1811, 0.3134]], "relaxed_in": "r²SCAN+U (U = 3 eV on Cu)", "starting_structure": "a calculated one from the Alexandria database"}, "values": {"sites": {"Cu": {"Vzz_1e21_V_per_m2": -9.16, "asymmetry": 0.04, "Vzz_axis": "along ⟨100⟩", "isotope": "63Cu", "quadrupole_coupling_size_MHz": 48.7, "highest_NQR_line_MHz": 24.4}, "Ru": {"Vzz_1e21_V_per_m2": -0.93, "asymmetry": 0.0, "isotope": "101Ru", "quadrupole_coupling_size_MHz": 10.4, "highest_NQR_line_MHz": 3.11}, "O": {"Vzz_1e21_V_per_m2": -9.23, "asymmetry": 0.39, "isotope": "17O", "quadrupole_coupling_size_MHz": 5.71, "highest_NQR_line_MHz": 1.67}}}, "ground_state": {"method": "r²SCAN+U", "program": "dft", "energy_above_hull_meV_per_atom": 0, "magnetic_order": "ferrimagnetic"}, "notes_on_the_results": {"notes": ["Among the atoms of Cu, Vzz lies along 3 different directions.", "By Löwdin's projections, Cu's d orbitals hold 9.30 electrons, and dxy + dx²−y² − (dxz + dyz)/2 − dz² is −0.61, with z along the axis of Vzz. These counts move charge from anions to cations, so they compare only between sites with like neighbours, and to about 0.03 electron. A positive imbalance makes Vzz more positive, but uneven p orbitals, which aren't counted, often outweigh it.", "At Ru and O, a coarser mesh of k-points may change the gradient by up to a quarter, or by 0.04 × 10²¹ V/m² where it is small.", "The remaining notes are on the crystal's structure and ground state.", "The electrons with a U may settle in several states, and this is the lowest that a search found in this cell.", "The crystal comes out as a metal with its U, which suits insulators: a U favours moments, and an order of charges or orbitals that would open a gap can be missed.", "The ground state leaves out spin–orbit coupling, which is strong on Ru, and can change or remove the moments, and with them the order and any gap."]}, "run_times": {"this_property": ["r²SCAN+U single point with electric field gradients, 2 runs (19 atoms, spin-polarised): 22 s (8×8×8 k-mesh) and 33 s (864 k-points) on 16 vCPUs (AMD EPYC).", "r²SCAN+U single point (19 atoms, 8×8×8 k-mesh, spin-polarised): 28 s on 16 vCPUs (AMD EPYC).", "Together these used 22 vCPU-minutes."]}}